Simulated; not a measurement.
{"formula": "CsRb2CrO4", "space_group": "I-42m", "property": "relaxed structure and formation energy", "method": {"name": "r²SCAN+U (U = 1 eV on Cr)", "program": "dft", "known_error": "On oxides and halides with a U in our tests, it missed measured formation enthalpies by 0.03 eV per atom and volumes by 1% on average. Its competing phases and elements may have used any of our builds. Put on one zero, their energies agreed within 0.13 meV per atom in nine of ten, but about one magnetic run in fifty ended in another state."}, "notes": ["A learned potential took the relaxation's first steps, and DFT finished it. No distortion of lower symmetry was looked for, except any that an order of spins or orbitals brings, so the crystal may be unstable against one.", "The hull is built from a list of measured and predicted phases of these elements, in the same method. Most of those were relaxed by a learned potential and then loosely by DFT, which in a few left the potential's cell as it was.", "The energies of the metals with a U, and of O₂, F₂ and Cl₂, each have a shift that is fitted to measured formation enthalpies.", "The formation energy is relative to bcc Cs, bcc Rb, Cr's fitted energy and O₂'s fitted energy.", "Our list of phases has no other structure of this formula, so none was compared.", "r²SCAN+U can choose the wrong magnetic order, or give one to a crystal that really has none."], "caution": "Some of these results are doubtful; see the notes after them.", "values": {"formation_energy_eV_per_atom": -1.933, "energy_above_hull_meV_per_atom": 46, "band_gap_eV": 0.59, "gap_is_direct": false, "least_direct_gap_eV": 0.8, "density_g_per_cm3": 4.06, "volume_Å3_per_atom": 21.45, "magnetic_order": "ferromagnetic", "kind_of_order_is_decided_in_this_method": false, "net_moment_μB_per_formula_unit": 1.0, "dimensions_of_bonding": 3, "is_polar": false, "nearest_neighbours_Å": {"Cr–O": 1.71, "Rb–O": 2.73, "Cs–O": 3.24}, "neighbours": {"Cs": "8 O (4 at 3.24 and 4 at 3.43 Å)", "Rb": "4 O at 2.73 Å [RbO₄, with angles of 98 and 137°]", "Cr": "4 O at 1.71 Å [CrO₄ tetrahedron, angles 107 to 114°]", "O": "1 Cr at 1.71 Å, 2 Rb at 2.73 Å and 2 Cs at 3.24 and 3.43 Å"}, "shortest_distances_of_other_pairs_Å": {"Cs–Cr": 3.83, "Rb–Rb": 3.83, "Cs–Rb": 3.86, "Rb–Cr": 3.86}, "lowest_mixture_of_other_formulas": [{"formula": "Rb3CrO4", "space_group": "Pnma", "share_of_atoms": 0.667, "formation_energy_eV_per_atom": -1.977, "structure_is_from": "Alexandria"}, {"formula": "Cs3CrO4", "space_group": "Pnma", "share_of_atoms": 0.333, "formation_energy_eV_per_atom": -1.981, "structure_is_by_analogy": true}], "energy_above_that_mixture_meV_per_atom": 46}, "structure": {"cell": {"a": 6.694, "c": 7.659}, "sites": [["Cs", "2a", 0, 0, 0], ["Rb", "4d", 0, 0.5, 0.25], ["Cr", "2b", 0, 0, 0.5], ["O", "8i", 0.1515, 0.1515, 0.3792]], "relaxed_in": "r²SCAN+U (U = 1 eV on Cr)", "before_relaxation": {"source": "a calculated one from the Alexandria database", "space_group": "I-42m", "cell": {"a": 6.762, "c": 7.904}, "sites": [["Cs", "2a", 0, 0, 0], ["Rb", "4d", 0, 0.5, 0.25], ["Cr", "2b", 0, 0, 0.5], ["O", "8i", 0.1523, 0.1523, 0.3799]]}}, "notes_on_the_results": {"notes": ["The lowest orders that were compared lie within 1 meV per magnetic atom of each other, so in this method the crystal would order only below about 10 K, if at all, unless other pairs of spins couple more strongly.", "The magnetic order is undecided, since the lowest states are too close to rank with confidence.", "The gap depends on the order: in r²SCAN+U and on the same k-points, another state, with opposed spins and no net moment, has a gap that is 0.09 eV wider.", "Occupations of the d shells' natural orbitals, out of 1 for each spin, with U = 1 eV on Cr: Cr, majority 0.96, 0.44, 0.42, 0.39 × 2 and minority 0.39, 0.37 × 2, 0.34, 0.27.", "The electrons with a U may settle in several states, and this is the lowest that a search found in this cell.", "The band gap is indirect, from the zone-boundary point k = (0.5, 0, 0.5) to the zone-boundary point k = (0, 0, 1). Both edges of the gap belong to the majority spin. The least direct gap within one spin lies at the zone-boundary point k = (0, 0, 1). Here k is in the reciprocal axes of the conventional cell.", "In our tests on oxides of tetravalent or pentavalent Cr, so narrow a gap in r²SCAN with a U was typically a quarter of HSE06's. So it may be several times too narrow, though the only one that we could set against measurement was too wide."]}, "run_times": {"relaxation_and_ground_state": ["The learned potential PET-OMat, first guess at the structure, which DFT may not use (8 atoms): 7 s on 4 vCPUs (AMD EPYC).", "r²SCAN+U single point, 11 runs: from 6 s (8 atoms, 4×4×4 k-mesh, light settings) to 38 s (16 atoms, 108 k-points, spin-polarised) on 4 vCPUs (Intel Xeon), summing to 3.0 min.", "r²SCAN+U search for the lowest filling of the orbitals, 2 runs (8 atoms, 16 k-points, spin-polarised, light settings): 7 to 32 s each on 4 vCPUs (Intel Xeon).", "r²SCAN+U relaxation (8 atoms, 5×5×5 k-mesh, spin-polarised, 5 steps): 28 s on 4 vCPUs (Intel Xeon).", "r²SCAN+U single point with band energies (8 atoms, 6×6×6 k-mesh, bands at 94 k-points, spin-polarised): 18 s on 16 vCPUs (Intel Xeon).", "r²SCAN+U single point with band energies, 2 runs (8 atoms, 6×6×6 k-mesh, spin-polarised): 23 s (bands at 10 k-points) and 30 s (bands at 38 k-points) on 4 vCPUs (Intel Xeon).", "Together these used 25 vCPU-minutes."]}}